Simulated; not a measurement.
{"material": "amorphous Ga₀.₉La₀.₁O₁.₂₉N₀.₁₄ on 4H-SiC", "family": "amorphous insulators on GaN and silicon carbide", "design": {"channel": "4H-SiC", "host": "Ga", "guest": "La", "share": 0.1, "nitrogen": 0.1}, "what": "one cell of amorphous Ga₀.₉La₀.₁O₁.₂₉N₀.₁₄", "formula": "Ga44La5N7O63", "method": "Quenched from the melt with the learned potential PET-MAD, which also gave the vibrations, and relaxed with its cell in r²SCAN (our DFT code). The gap with vibrations is from one snapshot, so its difference from the gap at rest is noisy. A gap is at Γ. It passes over one filled level for every 20 anions, and up to as many empty ones that are spread over fewer than ten atoms. The optical permittivity is from r²SCAN in VASP.", "check_against_measurements": {"summary": "Barriers for holes were compared with 18 photoemission values from three groups, mostly of simple oxides on GaN. A change of insulator within one group's values was 0.63 eV off, against 1.03 eV for predicting no change, but among the metal oxides alone it was hardly better than predicting no change. Barriers for electrons failed the same check (1.6 eV off, no better than no change), and oxynitrides, the interface's own dipole and the other properties are unchecked.", "properties": {"barrier for holes": {"bar": "missed, with an error in a change of 0.63 eV, where 0.5 was allowed and predicting no change gives 1.03", "least_change_taken_as_resolved": "0.65 eV"}}, "failed": {"barrier for electrons": "an error in a change of 1.63 eV, against a bar of 0.50 and 1.60 for predicting no change"}}, "known_limit": "Against 12 measured cases on GaN and SiC, ten of this method's conduction edges were within about 0.8 eV, as often high as low. MgO's was about 3 eV too low, and that of an oxide of Al and Ti 1.5 eV too high. So a change in the barrier for electrons between insulators was no better than predicting none.", "caveats": ["By our own rule, a cell is partly crystallised if its cations' strongest Bragg peak is over half a perfect crystal's. Glassy ones have 0.15 to 0.4 of it, and some lie between.", "The hybrid's gaps of these glasses can miss those of real films by about 2 eV either way. Silica's is 9.9 eV against a measured 8.9 (Afanas'ev and Stesmans, 2000), and MgO's barriers on GaN are 2.3 eV for holes and 0.1 for electrons, against a measured 1.2 and 2.8 (Supardan and colleagues, 2019)."], "quench_ps": 15.0, "partly_crystallised": false, "density_g_cm3": 5.291, "optical_permittivity_zz": 3.753, "gap_ev": {"r2scan": 2.664, "hse06": 3.691, "dielectric_dependent_pbe0": 4.571, "dielectric_dependent_pbe0_with_vibrations": 4.401}, "cations": {"Ga": {"anions_around": 4.318, "median_bond_angstrom": 1.884}, "La": {"anions_around": 7.2, "median_bond_angstrom": 2.538}}, "largest_force_left_ev_angstrom": 0.028, "structure_from_learned_potential": {"lattice_angstrom": [[11.531, 0.0, 0.0], [0.0, 11.531, 0.0], [0.0, 0.0, 11.531]], "sites_fractional": [["La", 0.512, 0.0464, 0.7914], ["Ga", 0.6976, 0.26, 0.1159], ["Ga", 0.3626, 0.8569, 0.3063], ["Ga", 0.2337, 0.9996, 0.7711], ["Ga", 0.9881, 0.6606, 0.9076], ["O", 0.5584, 0.3337, 0.0883], ["O", 0.7981, 0.3661, 0.0666], ["O", 0.6735, 0.1583, 0.7119], ["O", 0.8579, 0.0751, 0.3012], ["Ga", 0.9556, 0.3158, 0.0312], ["O", 0.0369, 0.232, 0.4203], ["Ga", 0.7253, 0.0397, 0.6076], ["O", 0.9752, 0.4823, 0.9993], ["N", 0.1593, 0.3893, 0.7779], ["Ga", 0.435, 0.248, 0.0362], ["Ga", 0.5344, 0.7778, 0.6331], ["O", 0.6437, 0.094, 0.4666], ["Ga", 0.4884, 0.7216, 0.1099], ["O", 0.5869, 0.9327, 0.6175], ["Ga", 0.5412, 0.4728, 0.1734], ["O", 0.0172, 0.99, 0.4707], ["O", 0.058, 0.4942, 0.4872], ["O", 0.5709, 0.5919, 0.0704], ["O", 0.94, 0.6966, 0.0603], ["O", 0.9584, 0.7906, 0.8017], ["O", 0.6754, 0.6894, 0.6575], ["Ga", 0.9037, 0.5048, 0.536], ["O", 0.4575, 0.7268, 0.2696], ["Ga", 0.5276, 0.9956, 0.1247], ["N", 0.8976, 0.6729, 0.535], ["O", 0.6982, 0.2639, 0.2798], ["O", 0.4131, 0.3934, 0.691], ["Ga", 0.3782, 0.7449, 0.8462], ["O", 0.1984, 0.4454, 0.0687], ["O", 0.6061, 0.9941, 0.2687], ["O", 0.9614, 0.8283, 0.2816], ["O", 0.8224, 0.9119, 0.6412], ["O", 0.3442, 0.9022, 0.8346], ["Ga", 0.0274, 0.1513, 0.8484], ["Ga", 0.536, 0.4564, 0.6086], ["O", 0.9207, 0.1542, 0.0759], ["O", 0.9826, 0.5738, 0.77], ["Ga", 0.2045, 0.3645, 0.9319], ["Ga", 0.7655, 0.2789, 0.6403], ["Ga", 0.7037, 0.1107, 0.3161], ["La", 0.8019, 0.5566, 0.1206], ["Ga", 0.2233, 0.2516, 0.7061], ["Ga", 0.8181, 0.056, 0.0014], ["Ga", 0.7156, 0.8254, 0.9862], ["O", 0.3434, 0.5925, 0.8117], ["O", 0.3785, 0.7453, 0.6244], ["O", 0.2474, 0.3109, 0.5635], ["O", 0.1743, 0.6603, 0.1896], ["Ga", 0.3804, 0.4174, 0.388], ["O", 0.7475, 0.6779, 0.9307], ["O", 0.3126, 0.2305, 0.1339], ["Ga", 0.8966, 0.9381, 0.3748], ["Ga", 0.3556, 0.0469, 0.5185], ["O", 0.6827, 0.108, 0.0727], ["O", 0.7131, 0.9342, 0.8716], ["O", 0.3963, 0.4638, 0.2291], ["O", 0.8401, 0.906, 0.0627], ["Ga", 0.0203, 0.4017, 0.3424], ["Ga", 0.1995, 0.2542, 0.4249], ["O", 0.0996, 0.0546, 0.2327], ["Ga", 0.9921, 0.7028, 0.666], ["Ga", 0.9988, 0.1377, 0.546], ["N", 0.2124, 0.3905, 0.3399], ["O", 0.5825, 0.8489, 0.0705], ["O", 0.0792, 0.1602, 0.6849], ["O", 0.0068, 0.3116, 0.203], ["La", 0.2521, 0.5209, 0.6294], ["O", 0.1193, 0.0171, 0.875], ["Ga", 0.8578, 0.9164, 0.7951], ["O", 0.5929, 0.7558, 0.4672], ["Ga", 0.4374, 0.4646, 0.8321], ["Ga", 0.5392, 0.2223, 0.5087], ["N", 0.642, 0.5224, 0.2966], ["La", 0.2225, 0.0552, 0.0571], ["La", 0.0761, 0.6738, 0.3708], ["O", 0.1235, 0.8752, 0.0779], ["O", 0.4346, 0.9375, 0.4301], ["Ga", 0.5368, 0.6266, 0.3826], ["O", 0.1168, 0.2327, 0.9747], ["Ga", 0.2553, 0.8153, 0.5529], ["Ga", 0.9791, 0.1588, 0.2314], ["O", 0.4506, 0.1335, 0.6057], ["Ga", 0.9926, 0.4098, 0.7795], ["N", 0.6465, 0.3485, 0.5419], ["Ga", 0.5939, 0.9227, 0.4273], ["O", 0.363, 0.7416, 0.0134], ["O", 0.7589, 0.8895, 0.4341], ["O", 0.2481, 0.1022, 0.416], ["O", 0.3741, 0.3558, 0.9317], ["Ga", 0.1467, 0.9841, 0.3684], ["O", 0.1403, 0.7115, 0.602], ["O", 0.5333, 0.762, 0.8092], ["Ga", 0.7684, 0.7705, 0.5511], ["O", 0.4473, 0.2727, 0.3925], ["O", 0.8767, 0.3971, 0.6584], ["O", 0.5875, 0.5022, 0.7762], ["O", 0.9306, 0.2883, 0.8641], ["Ga", 0.0823, 0.5531, 0.1031], ["O", 0.9862, 0.536, 0.242], ["O", 0.1391, 0.6494, 0.9534], ["Ga", 0.6479, 0.6464, 0.8108], ["O", 0.3093, 0.1432, 0.7884], ["O", 0.463, 0.0925, 0.0037], ["Ga", 0.2109, 0.7432, 0.0591], ["O", 0.8447, 0.1528, 0.5724], ["O", 0.8574, 0.4181, 0.4079], ["O", 0.3769, 0.9449, 0.1739], ["Ga", 0.9752, 0.8404, 0.1223], ["O", 0.2497, 0.9653, 0.6142], ["Ga", 0.7004, 0.3958, 0.3845], ["Ga", 0.2652, 0.3715, 0.1899], ["N", 0.222, 0.8388, 0.3891], ["O", 0.8931, 0.0585, 0.8573], ["N", 0.4461, 0.5333, 0.4882]]}, "structure_after_r2scan": {"lattice_angstrom": [[11.691, 0.125, -0.023], [0.125, 11.486, -0.018], [-0.023, -0.018, 11.379]], "sites_fractional": [["La", 0.5156, 0.0436, 0.7931], ["Ga", 0.6979, 0.2652, 0.1142], ["Ga", 0.3629, 0.8556, 0.308], ["Ga", 0.2377, 0.0008, 0.7736], ["Ga", 0.9845, 0.6603, 0.9072], ["O", 0.558, 0.3344, 0.084], ["O", 0.8003, 0.3684, 0.0697], ["O", 0.6736, 0.1617, 0.7138], ["O", 0.8565, 0.0746, 0.3029], ["Ga", 0.9573, 0.3152, 0.0337], ["O", 0.0354, 0.2307, 0.4185], ["Ga", 0.7266, 0.0448, 0.6081], ["O", 0.9742, 0.481, 0.9973], ["N", 0.1555, 0.3878, 0.7785], ["Ga", 0.4361, 0.2469, 0.0373], ["Ga", 0.5396, 0.7774, 0.6314], ["O", 0.6463, 0.0933, 0.4651], ["Ga", 0.4855, 0.7215, 0.1021], ["O", 0.5931, 0.9317, 0.615], ["Ga", 0.5388, 0.4742, 0.1699], ["O", 0.0152, 0.9888, 0.473], ["O", 0.0557, 0.4905, 0.4894], ["O", 0.5664, 0.5897, 0.062], ["O", 0.9396, 0.6954, 0.0627], ["O", 0.9583, 0.7916, 0.8019], ["O", 0.6824, 0.6904, 0.6566], ["Ga", 0.903, 0.5079, 0.5376], ["O", 0.4539, 0.7248, 0.2639], ["Ga", 0.5197, 0.9908, 0.1273], ["N", 0.903, 0.6756, 0.5343], ["O", 0.6976, 0.2649, 0.2802], ["O", 0.4146, 0.3918, 0.6897], ["Ga", 0.3802, 0.7458, 0.8342], ["O", 0.1957, 0.4445, 0.0683], ["O", 0.6035, 0.9949, 0.2669], ["O", 0.9646, 0.8281, 0.2835], ["O", 0.8259, 0.917, 0.6381], ["O", 0.3507, 0.9061, 0.8358], ["Ga", 0.0257, 0.1486, 0.8495], ["Ga", 0.5329, 0.4581, 0.6074], ["O", 0.9305, 0.1515, 0.0789], ["O", 0.9847, 0.5739, 0.7674], ["Ga", 0.2063, 0.361, 0.932], ["Ga", 0.7639, 0.283, 0.6423], ["Ga", 0.7023, 0.1095, 0.3103], ["La", 0.8026, 0.5576, 0.1238], ["Ga", 0.2167, 0.2481, 0.7074], ["Ga", 0.8251, 0.059, 0.0077], ["Ga", 0.7148, 0.8281, 0.9851], ["O", 0.3425, 0.5916, 0.8099], ["O", 0.3826, 0.7528, 0.6358], ["O", 0.2464, 0.3056, 0.5646], ["O", 0.1744, 0.6599, 0.1888], ["Ga", 0.3803, 0.4158, 0.3871], ["O", 0.7498, 0.678, 0.9319], ["O", 0.314, 0.2292, 0.1331], ["Ga", 0.8945, 0.9366, 0.3774], ["Ga", 0.3558, 0.05, 0.5189], ["O", 0.6916, 0.1132, 0.0736], ["O", 0.711, 0.9309, 0.864], ["O", 0.3959, 0.4614, 0.2264], ["O", 0.8392, 0.9053, 0.0622], ["Ga", 0.0184, 0.4045, 0.3428], ["Ga", 0.1967, 0.254, 0.4238], ["O", 0.0979, 0.052, 0.2362], ["Ga", 0.9973, 0.704, 0.6654], ["Ga", 0.9956, 0.1383, 0.5461], ["N", 0.2132, 0.391, 0.3408], ["O", 0.5813, 0.8473, 0.069], ["O", 0.0756, 0.1605, 0.6851], ["O", 0.0062, 0.3121, 0.2049], ["La", 0.2476, 0.5144, 0.6316], ["O", 0.1205, 0.0151, 0.8743], ["Ga", 0.8567, 0.9172, 0.7954], ["O", 0.5838, 0.7557, 0.4651], ["Ga", 0.4381, 0.4642, 0.8326], ["Ga", 0.5407, 0.2217, 0.5103], ["N", 0.6386, 0.5224, 0.2942], ["La", 0.217, 0.0547, 0.0613], ["La", 0.0803, 0.6744, 0.3713], ["O", 0.121, 0.8738, 0.0764], ["O", 0.4352, 0.9411, 0.4283], ["Ga", 0.5322, 0.6264, 0.3803], ["O", 0.1172, 0.2324, 0.9747], ["Ga", 0.259, 0.8156, 0.5569], ["Ga", 0.979, 0.1598, 0.2398], ["O", 0.4537, 0.1313, 0.6067], ["Ga", 0.991, 0.4099, 0.7829], ["N", 0.6449, 0.3493, 0.5412], ["Ga", 0.5937, 0.9235, 0.4299], ["O", 0.3598, 0.7405, 0.0067], ["O", 0.7579, 0.8809, 0.4278], ["O", 0.2455, 0.1009, 0.4159], ["O", 0.3738, 0.3553, 0.9316], ["Ga", 0.1458, 0.9815, 0.3735], ["O", 0.1452, 0.7121, 0.6043], ["O", 0.5358, 0.7602, 0.8089], ["Ga", 0.7754, 0.7741, 0.5549], ["O", 0.4471, 0.2701, 0.3933], ["O", 0.8739, 0.4001, 0.6607], ["O", 0.5851, 0.5039, 0.7745], ["O", 0.93, 0.287, 0.8652], ["Ga", 0.0813, 0.5551, 0.1007], ["O", 0.9885, 0.539, 0.2422], ["O", 0.1343, 0.6473, 0.9531], ["Ga", 0.6503, 0.6446, 0.8111], ["O", 0.3075, 0.1443, 0.7914], ["O", 0.4696, 0.0916, 0.0052], ["Ga", 0.2112, 0.7411, 0.0557], ["O", 0.8439, 0.1571, 0.5725], ["O", 0.855, 0.4237, 0.4066], ["O", 0.373, 0.9435, 0.1733], ["Ga", 0.9758, 0.84, 0.122], ["O", 0.2507, 0.968, 0.6141], ["Ga", 0.7003, 0.3969, 0.3847], ["Ga", 0.2661, 0.3721, 0.1894], ["N", 0.2251, 0.8366, 0.3919], ["O", 0.8935, 0.0572, 0.86], ["N", 0.4418, 0.5349, 0.4861]]}, "run_times": ["r²SCAN and HSE06 on the channel's crystal in our DFT code (8 atoms): 8 s on 16 vCPUs (Intel Xeon).", "melt, quench and vibrations of the glass with PET-MAD, 6 runs (119 atoms): 1,901 to 2,742 s each on 4 vCPUs (AMD EPYC).", "r²SCAN relaxation of the glass in our DFT code, 6 runs (119 atoms): 201 to 682 s each on 16 vCPUs (AMD EPYC, Intel Xeon).", "levels of the glass in our DFT code, once with HSE06 and twice with dielectric-dependent PBE0, 6 runs (119 atoms): 408 to 1,055 s each on 16 vCPUs (AMD EPYC, Intel Xeon).", "melt and quench of the insulator on the channel with PET-MAD, 10 runs (296 atoms): 1,082 to 1,491 s each on 16 vCPUs (AMD EPYC).", "r²SCAN relaxation of the stack in our DFT code, 10 runs (392 atoms): 239 to 1,221 s each on 16 vCPUs (AMD EPYC, Intel Xeon)."]}